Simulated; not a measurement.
{"formula": "NdMgGa", "space_group": "P-62m", "property": "plasma frequency and Fermi velocity", "method": {"name": "r²SCAN", "program": "Our DFT code and BoltzTraP2 26.3.1", "known_error": "In our tests on 28 metals, its plasma frequencies missed the measured ones by 13% in the median and were mostly too high, most of all in the magnets Fe and FeSn, at 1.7 and 2.6 times the measured."}, "notes": ["BoltzTraP2 interpolated the bands from 3480 irreducible k-points. The sums over the Fermi surface are at 300 K, without spin–orbit coupling. The plasma frequency is Drude's, unscreened. All electrons are taken to have one mean free path λ, which isn't calculated. Correlations that make electrons heavier are left out.", "The remaining notes are on the crystal's structure and ground state.", "Nd is calculated as trivalent, with its 4f electrons held in the core, so their moment and levels are left out. Its PAW file is pslibrary's, regenerated with an added f projector that was set by agreement with VASP."], "caution": "Some of these results are doubtful; see the notes after them.", "values": {"plasma_frequency_eV": 1.12, "rms_fermi_velocity_1e5_m_per_s": 3.42, "resistivity_times_mean_free_path_1e-16_ohm_m2": 144, "lowest_plasma_frequency_eV": 0.85, "highest_plasma_frequency_eV": 1.54, "resistivity_times_mean_free_path_along_best_axis_1e-16_ohm_m2": 80.6, "resistivity_times_mean_free_path_along_worst_axis_1e-16_ohm_m2": 236}, "structure": {"cell": {"a": 7.453, "c": 4.531}, "sites": [["Nd", "3f", 0.423, 0, 0], ["Mg", "3g", 0.7579, 0, 0.5], ["Ga", "1a", 0, 0, 0], ["Ga", "2d", "1/3", "2/3", 0.5]], "relaxed_in": "r²SCAN", "starting_structure": "a measured one from the Crystallography Open Database"}, "ground_state": {"method": "r²SCAN", "program": "our DFT code", "energy_above_hull_meV_per_atom": 0, "magnetic_order_without_4f_moments": "none"}, "notes_on_the_results": {"notes": ["The plasma frequency is 0.85 eV in the ab plane and 1.54 along c, with a root mean square of 1.12. On their own k-mesh, these sums have 0.10 states per eV and atom at the Fermi level.", "The resistivity times λ is 236 × 10⁻¹⁶ Ω m² in the ab plane and 80.6 along c, with a harmonic mean of 144.", "In this method it has few carriers, whose number rests on a slight overlap of the bands, so these figures are only rough."]}, "run_times": {"this_property": ["Our DFT code, r²SCAN single point with band energies, 2 runs (9 atoms, 243 k-points): 22 s (bands at 48 k-points) and 24 s (bands at 96 k-points) on 4 vCPUs (AMD EPYC).", "Our DFT code, r²SCAN single point with band energies, 10 runs (9 atoms, 243 k-points): from 14 s (bands at 220 k-points) to 62 s (bands at 1,740 k-points) on 16 vCPUs (AMD EPYC), summing to 5.2 min.", "BoltzTraP2, band interpolation and Boltzmann transport, 5 runs (9 atoms, 6 bands): from 3 s (48 irreducible k-points) to 21 s (1,344 irreducible k-points) on 4 vCPUs (AMD EPYC), summing to 37 s.", "BoltzTraP2, band interpolation and Boltzmann transport (9 atoms, 6 bands, 3,480 irreducible k-points): 69 s on 32 vCPUs (Intel Xeon).", "Together these used 2.1 vCPU-hours."]}}